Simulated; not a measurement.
{"formula": "Ba2Ti4O9F2", "space_group": "C2/m", "property": "point defect", "of": {"defect": "interstitial F"}, "method": {"name": "r²SCAN supercell at one k-point, searched from several starting structures in PBEsol, corrected for its size, and set against HSE06's band edges", "program": "VASP 6.6.1, with our DFT code for the band edges and the permittivity, and pydefect 0.10.1 for the correction"}, "notes": ["Charges from +3 to −1 were calculated, in a supercell of 85 atoms whose images lie 10.4 Å apart. There, at one mean-value k-point, away from Γ, VASP relaxed 16 defect structures with PBEsol, and then, with r²SCAN, the best at each charge that the defect held. A relaxation stops, often at its first step in the second functional, once it is predicted to gain under 4 meV more in the first or 8 meV in the second, and that gain is counted. One that runs out of steps may have up to 50 meV left. The size correction (after Kumagai and Oba) uses a static permittivity of 23 to 61 by axis.", "The remaining notes are on the crystal's structure and ground state.", "The gap in r²SCAN is typically 20 to 30% too narrow, by our tests."], "caution": "Some of these results are doubtful; see the notes after them.", "values": {"stable_charges": null, "transition_levels": null, "formation_energy_with_fermi_level_at_valence_band_top_eV": null, "formation_energy_with_fermi_level_in_mid_gap_eV": null}, "structure": {"cell": {"a": 14.779, "b": 3.906, "c": 10.372, "beta": 133.64}, "sites": [["Ba", "4i", 0.4267, 0, 0.1461], ["Ti", "4i", 0.1182, 0, 0.5467], ["Ti", "4i", 0.1665, 0, 0.2333], ["O", "2a", 0, 0, 0], ["O", "4i", 0.0618, 0, 0.6602], ["O", "4i", 0.1194, 0, 0.35], ["O", "4i", 0.3045, 0, 0.7565], ["O", "4i", 0.3536, 0, 0.4359], ["F", "4i", 0.2154, 0, 0.0759]], "relaxed_in": "r²SCAN", "starting_structure": "a guess, made by putting other elements into another crystal's structure, and relaxing or resizing it with learned potentials"}, "ground_state": {"method": "r²SCAN", "program": "our DFT code", "energy_above_hull_meV_per_atom": 2, "magnetic_order": "none"}, "notes_on_the_results": {"notes": ["The band edges are HSE06's, by our DFT code, 4.1 eV apart. Aligned by the mean electrostatic potential, HSE06's valence-band top lies 0.70 eV below r²SCAN's, and its conduction-band bottom 0.52 eV above r²SCAN's, whose gap is 2.90 eV with the supercell's settings. Unless it is said below, a deep level stays put while those edges move, so its depth changes by that edge's shift.", "The defect's levels aren't settled, since at a charge of +3 a run didn't finish or didn't settle.", "The study goes on without counting those runs of the defect, so none of the numbers below is settled. As the Fermi level rises through the gap, the defect's charge goes from +3 to +2, then +1, then −1. (+3/+2) lies 0.16 eV above the valence-band top and 3.95 eV below the conduction-band bottom. (+2/+1) lies 1.06 eV above the valence-band top and 3.05 eV below the conduction-band bottom. (+1/−1) lies 1.82 eV above the valence-band top and 2.29 eV below the conduction-band bottom. It takes more than one electron at once (negative U), and there the charge 0 lies 0.49 eV higher. But one of the defect's orbitals is on the border between those that move with their band edge and those that don't, which leaves its level (+3/+2) unsettled. A missing state could only deepen the acceptor level.", "At a charge of −1, it has 2 Ti at 2.13 Å, 3 O at 2.22 to 2.35 Å and 2 Ba at 2.65 Å, and one O atom has moved 1.0 Å away from it. At a charge of +1, it has 2 Ti at 2.02 to 2.06 Å and 1 O at 2.25 Å, and one O atom has moved 1.7 Å away from it. At a charge of +2, with one unpaired electron and 85% of the atoms' spin on two O, it has 2 Ti at 2.08 to 2.31 Å, 1 O at 2.25 Å and 2 Ba at 2.73 Å, and one O atom has moved 2.2 Å away from it. At a charge of +3, it has 2 Ti at 2.07 to 2.28 Å, 1 O at 2.27 Å and 2 Ba at 2.74 Å, and one O atom has moved 2.2 Å away from it.", "Formation energy, not settled: 2.16 eV with the Fermi level in mid-gap (−0.65 eV at the valence-band top and 0.10 eV at the conduction-band bottom), under the conditions of growth that favour the defect most, with a chemical potential, counted from the element at 0 K, of −3.15 eV for F, in equilibrium with O₂ gas at 1000 K and 1 bar, solid BaF₂ from the Materials Project, solid Ba₂Ti₉O₂₀ from the Materials Project and solid Ba₄Ti₁₃O₃₀ from the Materials Project. Under the conditions that favour it least, it costs 1.35 eV more. Where the energy is below zero, the defect would form until it had moved the Fermi level. These energies put the crystal 2 meV per atom above its competing phases of other formulas, which is within the functional's error, so it is taken as level with them, which narrows the chemical potentials' range or fixes them.", "At a charge of 0 the defect can capture an electron from the conduction-band bottom, which frees 2.78 eV. Its luminescence isn't settled, since its levels aren't, so these numbers are only for information. The atoms then move, by 2.7 amu^½ Å in mass-weighted distance, and give 1.67 eV to phonons, so the emission peaks at 1.11 eV. Of that relaxation, 0.35 eV is the correction for the cell's size, mostly for the ions' polarisation beyond it. The motion and its forces are only those within the cell. By the forces that set off that motion, the phonons' mean energy is 63 meV, and so the Huang–Rhys factor is 27. That makes the band 0.76 eV wide at half its height in the cold, and 0.83 eV at 300 K. The two states' parabolas cross 0.18 eV up, which is the classical barrier to capture without light. Any error in HSE06's gap passes into these energies. This capture is at the level (0/−1), 1.33 eV above the valence-band top and 2.78 eV below the conduction-band bottom. That isn't among the levels above, since the state at a charge of 0 misses being stable by 0.49 eV where it comes nearest. In that state, with one unpaired electron and 74% of the atoms' spin on one O, it has 2 O at 1.98 to 2.41 Å and 2 Ti at 2.20 Å, and one O atom has moved 0.9 Å away from it.", "At a charge of +3 at least one starting structure didn't settle, or rearranged the whole cell, and is left out. That near the valence-band top, and at so high a charge, (+3/+2) may not lie in the gap at all, given the error of the correction for the cell's size.", "Each charge's spin was chosen at a k-point that splits degenerate levels, and in PBEsol unless another came close there, so a higher one may be the true one. Only its likeliest places were calculated, so a lower one may have been missed. At a charge of +2 and +3 it has pushed one O so far that it may have taken that atom's site, and left that atom as the interstitial. The two may then cost less apart. Only the nearest neighbours are listed, so longer bonds may be left out."], "on_the_method": {"known_error": "This sort of defect wasn't checked systematically, but donors' levels deeper than 0.1 eV were 0.4 eV from measured ones on average, and anion vacancies' 0.6 eV; formation energies were 0.5 eV off for Schottky and Frenkel pairs, nearly all in halides, and a like calculation of neutral oxygen vacancies was 0.8 eV off."}}, "run_times": {"this_property": ["Our DFT code, r²SCAN single point (17 atoms, 48 k-points): 12 s on 4 vCPUs (Intel Xeon).", "Our DFT code, HSE06 single point with band energies (17 atoms, 60 k-points, bands at 6 k-points): 3.1 min on 16 vCPUs (Intel Xeon).", "Our DFT code, r²SCAN single point with band energies (17 atoms, 81 k-points, bands at 4 k-points): 19 s on 4 vCPUs (AMD EPYC).", "Our DFT code, r²SCAN DFPT Γ-point phonons, permittivity and Born charges with their ground state (17 atoms, 48 k-points, further k-points of its own for the field's response): 38 s on 16 vCPUs (Intel Xeon).", "pydefect, finite-size charge corrections, 20 runs: 2 to 3 s each on 4 vCPUs, summing to 51 s.", "Its runs, timed or not, include those on the perfect crystal, and any on an element, but not those behind its hull of competing phases."]}}